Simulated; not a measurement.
{"formula": "Sb2(SO4)3", "space_group": "R-3c", "property": "orbital make-up of the electronic states", "method": {"name": "r²SCAN, with Löwdin's projections of the states", "program": "our DFT code", "known_error": "In our tests on 61 crystals, our DFT code and VASP agreed within 0.05 eV on a centre and 1 point on a share nine times in ten, but another choice of orbitals often changes a share by 10 to 60% of itself, and typically moves a centre by 0.1 eV, or by 0.3 for an early metal's d and 0.7 for a metal's p."}, "notes": ["Our DFT code projects the states on free atoms' orbitals, made orthogonal by Löwdin's method, and our own script averages over energy, so counts and shares are approximate.", "A shell's centre is the mean energy of the middle 80% of its filled states, over all its element's atoms, and its marks are the means around their 10% and 90% points. Its count includes its share of the bonds, so a formally empty shell has one too.", "What a shell has below the lowest energy that is counted, as in the 2s bands of N, O and F, is left out, so its count can be short.", "Energies are from the valence-band top, and states are counted down to −12 eV, or −17 for Sb 5s. A shell may have gaps between its marks, so its centre is a mean and needn't be a level. Weight in a distant band can pull a mark far out, and the centre too.", "The shares of the highest filled and the lowest empty state are means over any states that are degenerate with them. Those within 0.3 eV can differ, since a flatter band nearby can outweigh that state.", "The rest of the states lies in shells that aren't named, such as most elements' outer s, or in no orbital, as between the atoms.", "These states are calculated without spin–orbit coupling, which would split Sb 5p.", "The remaining notes are on the crystal's structure and ground state.", "The gap in r²SCAN is typically 20 to 30% too narrow, by our tests.", "With spin–orbit coupling a gap in r²SCAN is usually too narrow, so it needn't be nearer the real one than the gap without."], "values": {"filled_shells": {"Sb 5s": {"electrons_per_atom": 1.7, "centre_eV": -6.38, "lower_mark_eV": -11.9, "upper_mark_eV": -0.9}, "Sb 5p": {"electrons_per_atom": 1.4, "centre_eV": -5.42, "lower_mark_eV": -9.6, "upper_mark_eV": -1.3}, "S 3p": {"electrons_per_atom": 1.2, "centre_eV": -6.93, "lower_mark_eV": -9.0, "upper_mark_eV": -4.0}, "O 2p": {"electrons_per_atom": 4.8, "centre_eV": -3.77, "lower_mark_eV": -8.1, "upper_mark_eV": -1.3}}, "shares_within_0.3_eV_of_the_valence_band_top_percent": {"O 2p": 73, "Sb 5s": 19, "Sb 5p": 6, "S 3p": 1, "the rest": 2}, "shares_within_0.3_eV_of_the_conduction_band_bottom_percent": {"Sb 5p": 63, "O 2p": 10, "S 3p": 3, "Sb 5s": 2, "the rest": 21}, "shares_of_the_highest_filled_state_percent": {"O 2p": 72, "Sb 5s": 20, "Sb 5p": 6, "the rest": 2}, "shares_of_the_lowest_empty_state_percent": {"Sb 5p": 63, "O 2p": 9, "S 3p": 4, "Sb 5s": 2, "the rest": 22}}, "structure": {"cell": {"a": 9.269, "c": 20.336}, "sites": [["Sb", "12c", 0, 0, 0.1477], ["S", "18e", 0.3459, 0, 0.25], ["O", "36f", 0.0007, 0.2634, 0.1896], ["O", "36f", 0.0364, 0.1832, 0.5815]], "relaxed_in": "r²SCAN", "starting_structure": "a calculated one from the Alexandria database"}, "ground_state": {"method": "r²SCAN", "program": "our DFT code", "energy_above_hull_meV_per_atom": 18, "magnetic_order": "none"}, "notes_on_the_results": {"notes": ["The remaining notes are on the crystal's structure and ground state.", "The crystal lies 18 meV per atom above another structure of this formula, one from OQMD in space group P2_1/c."]}, "run_times": {"this_property": ["Our DFT code, r²SCAN single point with density of states (34 atoms, 4×4×4 k-mesh, 8×8×8 k-mesh for the density of states): 83 s on 16 vCPUs (Intel Xeon)."]}}